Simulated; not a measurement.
{"defect": "a vacancy of O", "place": "3.8 Å from the electrode's outer plane at interface 2, in the amorphous HfO₂", "stack": "amorphous HfO₂ between TaN(001) electrodes with 4.8 more O per nm²", "series": ["A vacancy of O, in a stack of amorphous HfO₂ between TaN(001) electrodes with 4.8 more O per nm², by its depth"], "model": "The clean cell has 313 atoms and an area of 126 Å², with sides of 11.2 and 11.2 Å. It repeats the electrode and the oxide with no vacuum, so it's a shorted capacitor with two interfaces, whose outer planes of metal are 19.8 Å apart. The electrode is 5 atomic planes of stoichiometric rock-salt TaN(001). It has r²SCAN's lattice. The oxide has 6 O atoms beyond its formula for each interface. So thin a glass lies partly in layers along the electrodes. The learned potential PET-MAD melted the oxide and cooled it over 19 ps to its bulk's density, with springs that kept the electrode whole and the layers from mixing. r²SCAN took the lowest of 3 such stacks, tried 14 local disturbances on it (none of the last round lowered it by over 0.06 eV), and relaxed its atoms and period. It is one model, and a real interface has many structures. A barrier comes from a straight line through the oxide's inner potentials, extended towards the metal, though in a glass they can bend. ", "method": "Plane-wave PAW DFT, with waves that fade out about a cutoff of 510 eV and end at 561, a shifted 2×2×1 k-mesh and 0.2 eV of Gaussian smearing, extrapolated to none. The meta-GGA r²SCAN and the screened hybrid HSE06 each relaxed all the atoms, and the meta-GGA LAK is a single point on r²SCAN's structures. Each functional's last run had a search for lower electronic states, and a free spin unless a note says otherwise. A hybrid gives the oxide the widest gap of these, and is the least suited to the metal. The learned potential PET-MAD relaxed 8 starts at this site. r²SCAN relaxed 2 of the resulting forms and the unrelaxed site, and then the lowest with its ions moved as for a higher and a lower charge. HSE06 began from r²SCAN's lowest, from any near rival of another charge, from the unrelaxed site, and with those moves if a level lay near the Fermi level. Before r²SCAN's lowest form was chosen, another learned potential relaxed 64 distortions of the best so far, which gave no new form to try. The lattice is the clean stack's. Every formation energy includes r²SCAN's step to a 4×4×1 mesh, which is −0.01 eV. The oxide's band edges are its bulk's in the same functional, lined up by the potential at its inner atoms. A glass's lie in the tails of its bands. The cell is neutral, so any charge on the defect comes from the electrodes, whose Fermi level sets it. Every value is for this cell's 8.0 × 10¹³ defects per cm², with no correction to a lone defect. Inside the oxide that density favours smaller charges, lowers a positive defect's levels and raises a negative one's. No value has vibrations or temperature.", "known_errors": "Against 10 measured barriers for electrons, in stacks with stoichiometric interfaces, HSE06 was 1.34 eV off on average (42% of their size), mostly too low. That failed our check, as it did no better between like cases than predicting no change. Against 8 measured barriers for electrons, in stacks with oxidised interfaces, HSE06 was 0.80 eV off on average (25% of their size), mostly too low. That failed our check, as it did no better between like cases than predicting no change. A defect's shift of the barrier had the measured sign in 9 of 9 cases in HSE06, as a median over sites, though 7 of those medians were under 0.1 eV. No formation energy or size of a shift was checked. Where this model's barriers differ from a real gate's, a defect inside the oxide can take another charge there, and its energy differs by about its charge times that. In r²SCAN, doubling the cell's area (at one k-point) lowered the formation energies of charged defects inside the oxide by 0.07 to 0.21 eV in HfO₂ (four cases, averaging 3.5% of their mean size) and by 0.4 to 0.5 eV in SiO₂ (three, 23%). It moved two in amorphous Al₂O₃ by −0.1 and +0.7 eV, the second of which had rebuilt the small cell's glass, and two at an interface by up to 0.06 eV. A harder search, from other random starts, agreed within 0.02 eV in 22 of 23 sampled cases, and lowered one O vacancy in a glass by 1.4 eV (23%). Both used only PET-MAD. Further starts from another learned potential lowered 5 of 50 cases by over 0.1 eV, by a median of 0.4 eV (19%) and up to 4.8, and the method says whether this case had those. No search annealed, so a lower form can still be missed, above all in a glass.", "notes": ["In HSE06 and r²SCAN the bonding also changed over 5 Å from the defect (Ta130–O142 and N23–Hf206), which is particular to this model, and the bands' shifts include that dipole."], "conventions": "A formation energy exchanges atoms with O₂ molecules. Edges and peaks count from the Fermi level, and the near atoms' places from the defect, with z rising through the oxide from interface 1 to 2. The barrier runs from the Fermi level to the oxide's conduction edge, and HSE06's is for its own relaxed stack. The bands' shift fades towards a far electrode because the two are shorted. The barrier's shift follows that of the bands back to the nearer interface, and a positive one raises the electrode's effective work function. A peak is one in the density of Kohn–Sham states on the oxide's atoms near the defect, between −5 and +2.8 eV, and isn't a charge transition level. An orbital of both spins that lay wholly on those atoms would count as two states. The energy of moving this site's O atom elsewhere is the vacancy's formation energy plus that of the O in its new place, in a separate cell with r²SCAN's structure, so the two don't interact. A negative scavenging energy means that the electrode's interior would take it. An O that is added at the interface often takes another's site and pushes that one along it or into the oxide, so its energy depends on this model's structure.", "the_site_in_the_clean_stack_in_r²SCAN": [{"atom": "O137", "bonds_angstrom": ["Hf 2.00", "Hf 2.04", "Hf 2.06"], "bader_charge": -1.29}], "formation_energy_eV": {"HSE06": 4.72, "LAK": 5.0, "r²SCAN": 5.09}, "scavenging_energies_eV": {"in a vacancy of N that the electrode already has": {"HSE06": 3.17, "LAK": 3.37, "r²SCAN": 3.18}}, "moving_its_O_to_the_nearer_interface_eV": {"HSE06": 2.18, "LAK": 2.11, "r²SCAN": 2.22}, "shift_of_that_barrier_eV": {"HSE06": -0.23, "LAK": -0.23, "r²SCAN": -0.22}, "agreement_of_the_functionals": {"formation_energy": "the same sign in all, with a spread of 0.37 eV, or 7% of its mean size", "shift_of_the_barrier": "the same sign in all, with a spread of 0.01 eV, or 4% of its mean size"}, "relaxed_structure": {"HSE06": {"bonds_angstrom": {"Hf252": {"O202": 2.01, "O210": 2.04, "O280": 2.05, "O261": 2.1, "O284": 2.14, "O278": 2.19}, "Hf299": {"O241": 2.04, "O204": 2.04, "O312": 2.09, "O242": 2.18, "O139": 2.19, "O202": 2.27, "O278": 2.29}, "Hf178": {"O312": 2.0, "O232": 2.08, "O261": 2.09, "O308": 2.1, "N8": 2.11, "O248": 2.2}}, "distances_across_the_vacancy_angstrom": {"Hf252–Hf299": {"now": 3.37, "clean": 3.16}, "Hf252–Hf178": {"now": 3.45, "clean": 3.32}, "Hf299–Hf178": {"now": 3.72, "clean": 3.71}}, "new_bonds_between_host_atoms_angstrom": {"Hf299–O312": 2.09}, "broken_bonds_angstrom": {"Ta130–O142": 3.0, "Hf247–O261": 3.05}, "largest_move_of_a_host_atom_angstrom": {"within 5 Å": 0.88, "beyond": 0.53}, "near_atoms_angstrom": {"O312": [-0.56, 0.57, 1.58], "O261": [-0.49, -1.72, -0.5], "O202": [0.84, 0.91], "Hf252": [1.36, -0.99, -1.17], "Hf299": [0.74, 1.84, 0.54], "Hf178": [-0.72, -1.42], "O278": [2.46, 0.37, 0.15], "O308": [1.36, -1.56, 1.75], "O242": [-0.77, 2.6, -0.84], "O280": [0.56, -1.7, -2.92], "O210": [2.71, -2.31, -0.4], "Hf285": [-1.82, -2.28, -2.1], "O241": [-0.26, 3.27, 1.6], "O286": [-3.35, -1.1], "O204": [2.01, 2.38, 2.04], "Hf256": [0.45, 2.73, -2.5], "O139": [1.88, 3.16, -0.79], "O232": [-2.72, -1.95, 1.79], "O284": [3.08, -0.37, -2.27], "O248": [-0.3, -3.58, 1.74], "N8": [-0.69, -1.47, 3.66]}}, "r²SCAN": {"bonds_angstrom": {"Hf252": {"O202": 2.01, "O210": 2.04, "O280": 2.05, "O261": 2.09, "O284": 2.15, "O278": 2.19}, "Hf299": {"O204": 2.04, "O241": 2.04, "O312": 2.1, "O139": 2.18, "O242": 2.18, "O202": 2.26, "O278": 2.28}, "Hf178": {"O312": 2.01, "O232": 2.08, "O261": 2.09, "O308": 2.09, "N8": 2.1, "O248": 2.21}}, "distances_across_the_vacancy_angstrom": {"Hf252–Hf299": {"now": 3.35, "clean": 3.17}, "Hf252–Hf178": {"now": 3.44, "clean": 3.31}, "Hf299–Hf178": {"now": 3.71, "clean": 3.68}}, "new_bonds_between_host_atoms_angstrom": {"N23–Hf206": 2.64, "Hf299–O312": 2.1}, "broken_bonds_angstrom": {"Ta130–O142": 2.9, "Hf247–O261": 3.04}, "largest_move_of_a_host_atom_angstrom": {"within 5 Å": 0.8, "beyond": 0.44}}}, "other_minima_without_the_electronic_search": {"HSE06": [{"eV_higher": 0.39, "spin_in_the_oxide_muB": 0.9}, {"eV_higher": 0.6}], "r²SCAN": [{"eV_higher": 0.22, "spin_in_the_oxide_muB": 0.9}, {"eV_higher": 0.32}]}, "electrons": {"HSE06": {"oxide_edges_nearest_the_defect_in_the_clean_stack_eV": {"valence": -4.01}, "those_edges_as_the_layer_of_defects_shifts_them_eV": {"valence": -4.2, "conduction": 1.35}, "peaks_that_it_adds_in_that_gap": "none found", "bader_electrons_gained_by_the_electrode": 0.99, "bader_charges": {"Hf252": 2.74, "Hf299": 2.73, "Hf178": 2.65}, "their_changes_from_the_clean_stack": {"Hf252": 0.0, "Hf299": -0.01, "Hf178": -0.06}, "spin_on_the_near_atoms_muB": 0.0, "shift_of_the_oxide's_bands_eV_by_distance_from_that_interface": {"5 Å": -0.19, "8 Å": -0.14, "10 Å": -0.09, "13 Å": -0.02, "16 Å": 0.0}}, "LAK": {"oxide_edges_nearest_the_defect_in_the_clean_stack_eV": {"valence": -3.43}, "those_edges_as_the_layer_of_defects_shifts_them_eV": {"valence": -3.62, "conduction": 0.97}, "peaks_that_it_adds_in_that_gap": "none found", "bader_electrons_gained_by_the_electrode": 0.98, "bader_charges": {"Hf252": 2.74, "Hf299": 2.74, "Hf178": 2.67}, "their_changes_from_the_clean_stack": {"Hf252": 0.0, "Hf299": -0.01, "Hf178": -0.05}, "spin_on_the_near_atoms_muB": 0.0, "shift_of_the_oxide's_bands_eV_by_distance_from_that_interface": {"5 Å": -0.19, "8 Å": -0.14, "10 Å": -0.1, "13 Å": -0.04, "16 Å": -0.02}}, "r²SCAN": {"oxide_edges_nearest_the_defect_in_the_clean_stack_eV": {"valence": -3.29}, "those_edges_as_the_layer_of_defects_shifts_them_eV": {"valence": -3.46, "conduction": 0.98}, "peaks_that_it_adds_in_that_gap": "none found", "bader_electrons_gained_by_the_electrode": 0.95, "bader_charges": {"Hf252": 2.69, "Hf299": 2.68, "Hf178": 2.61}, "their_changes_from_the_clean_stack": {"Hf252": 0.0, "Hf299": -0.01, "Hf178": -0.06}, "spin_on_the_near_atoms_muB": 0.0, "shift_of_the_oxide's_bands_eV_by_distance_from_that_interface": {"5 Å": -0.18, "8 Å": -0.13, "10 Å": -0.09, "13 Å": -0.04, "16 Å": -0.01}}}, "run_times": ["search of the defect's forms with the learned potential PET-MAD, 5 runs (312 to 314 atoms): 164 to 618 s each on 16 vCPUs (AMD EPYC, Intel Xeon).", "relaxation with r²SCAN, 25 runs (312 to 314 atoms): 172 to 5,668 s each on 32 vCPUs (AMD EPYC, AMD EPYC 9755, Intel Xeon).", "single point with r²SCAN, 13 runs (312 to 314 atoms): 462 to 4,244 s each on 32 vCPUs (AMD EPYC, AMD EPYC 9755, Intel Xeon).", "relaxations with a learned potential, and not DFT, 5 runs (312 to 314 atoms): 10 to 16 s each on one shared H100.", "single point with r²SCAN (312 atoms): 26 s on one H100.", "relaxation with r²SCAN (313 atoms): 25 s on one H100.", "single point with HSE06, 5 runs (312 to 314 atoms): 318 to 402 s each on one H200.", "relaxation with HSE06 (313 atoms): 64 s on one H200.", "single point with HSE06, 2 runs (312 to 313 atoms): 336 to 349 s each on one H100.", "relaxation with HSE06, 5 runs (312 to 313 atoms): 77 to 198 s each on one H100.", "single point with LAK, 5 runs (312 to 314 atoms): 1,444 to 3,982 s each on 32 vCPUs (AMD EPYC, Intel Xeon).", "single point with LAK, 3 runs (312 atoms): 66 to 82 s each on one H100.", "survey of an interstitial's places with the learned potential PET-MAD, 2 runs (314 atoms): 251 to 412 s each on 16 vCPUs (AMD EPYC).", "single point with PBEsol, 5 runs (312 to 314 atoms): 758 to 2,177 s each on 32 vCPUs (AMD EPYC)."]}